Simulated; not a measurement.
{"formula": "C14H18N4O12Zn", "space_group": "P-1", "property": "orbital make-up of the electronic states", "method": {"name": "r²SCAN+rVV10, with Löwdin's projections of the states", "program": "our DFT code", "known_error": "In our tests on 61 crystals, our DFT code and VASP agreed within 0.05 eV on a centre and 1 point on a share nine times in ten, but another choice of orbitals often changes a share by 10 to 60% of itself, and typically moves a centre by 0.1 eV, or by 0.3 for an early metal's d and 0.7 for a metal's p."}, "notes": ["Our DFT code projects the states on free atoms' orbitals, made orthogonal by Löwdin's method, and our own script averages over energy, so counts and shares are approximate.", "A shell's centre is the mean energy of the middle 80% of its filled states, over all its element's atoms, and its marks are the means around their 10% and 90% points. Its count includes its share of the bonds, so a formally empty shell has one too.", "What a shell has below the lowest energy that is counted, as in the 2s bands of N, O and F, is left out, so its count can be short.", "In our tests against measurement (in arXiv:1505.05245 and arXiv:2007.11150), r²SCAN put the d states of Zn and Cd 1.6 to 3.2 eV too high.", "Energies are from the valence-band top, and states are counted down to −12 eV, or −17 for Zn 3d. A shell may have gaps between its marks, so its centre is a mean and needn't be a level. Weight in a distant band can pull a mark far out, and the centre too.", "The shares of the highest filled and the lowest empty state are means over any states that are degenerate with them. Those within 0.3 eV can differ, since a flatter band nearby can outweigh that state.", "The rest of the states lies in shells that aren't named, such as most elements' outer s, or in no orbital, as between the atoms. Most metals' empty p shells aren't projected on, so their neighbours' counts and shares take in part of that weight.", "The remaining notes are on the crystal's structure and ground state.", "In a crystal of molecules, the gap in r²SCAN+rVV10 was typically 35 to 45% narrower than by G₀W₀ in our tests."], "structure": {"cell": {"a": 6.371, "b": 8.168, "c": 9.183, "alpha": 102.51, "beta": 107.51, "gamma": 95.91}, "sites": [["N", "2i", 0.06, 0.2591, 0.1124], ["N", "2i", 0.2565, 0.3486, 0.2059], ["H", "2i", 0.1031, 0.7305, 0.2977], ["H", "2i", 0.1421, 0.9556, 0.7564], ["H", "2i", 0.144, 0.1859, 0.4955], ["H", "2i", 0.2473, 0.139, 0.8567], ["H", "2i", 0.272, 0.4489, 0.8818], ["H", "2i", 0.2739, 0.0061, 0.5309], ["H", "2i", 0.2873, 0.089, 0.3686], ["H", "2i", 0.3341, 0.6996, 0.6714], ["H", "2i", 0.4529, 0.8841, 0.7686], ["Zn", "1a", 0, 0, 0], ["C", "2i", 0.0849, 0.5958, 0.2439], ["C", "2i", 0.1195, 0.5009, 0.8536], ["C", "2i", 0.1238, 0.6716, 0.92], ["C", "2i", 0.2699, 0.514, 0.2682], ["C", "2i", 0.2824, 0.1204, 0.4887], ["C", "2i", 0.3352, 0.7901, 0.0352], ["C", "2i", 0.4982, 0.3941, 0.6323], ["O", "2i", 0.1015, 0.0588, 0.8105], ["O", "2i", 0.3097, 0.8167, 0.6959], ["O", "2i", 0.3165, 0.9416, 0.0918], ["O", "2i", 0.3386, 0.4652, 0.5977], ["O", "2i", 0.492, 0.2724, 0.9339], ["O", "2i", 0.4929, 0.2285, 0.5896]], "relaxed_in": "r²SCAN+rVV10", "starting_structure": "a measured one from the Crystallography Open Database"}, "values": {"filled_shells": {"N 2p": {"electrons_per_atom": 3.1, "centre_eV": -4.15, "lower_mark_eV": -8.5, "upper_mark_eV": -0.7}, "H 1s": {"electrons_per_atom": 0.5, "centre_eV": -5.85, "lower_mark_eV": -9.2, "upper_mark_eV": -2.6}, "Zn 3d": {"electrons_per_atom": 10.0, "centre_eV": -3.94, "lower_mark_eV": -5.3, "upper_mark_eV": -2.0}, "C 2p": {"electrons_per_atom": 2.4, "centre_eV": -5.34, "lower_mark_eV": -9.3, "upper_mark_eV": -1.9}, "O 2p": {"electrons_per_atom": 4.7, "centre_eV": -3.51, "lower_mark_eV": -7.3, "upper_mark_eV": -0.9}}, "shares_within_0.3_eV_of_the_valence_band_top_percent": {"N 2p": 34, "O 2p": 27, "Zn 3d": 15, "C 2p": 9, "H 1s": 1, "the rest": 13}, "shares_within_0.3_eV_of_the_conduction_band_bottom_percent": {"C 2p": 65, "O 2p": 19, "N 2p": 13, "H 1s": 1, "the rest": 3}, "shares_of_the_highest_filled_state_percent": {"N 2p": 32, "O 2p": 30, "Zn 3d": 15, "C 2p": 8, "H 1s": 1, "the rest": 13}, "shares_of_the_lowest_empty_state_percent": {"C 2p": 68, "O 2p": 19, "N 2p": 9, "H 1s": 1, "the rest": 3}}, "ground_state": {"method": "r²SCAN+rVV10", "program": "our DFT code", "energy_above_hull_meV_per_atom": 227, "magnetic_order": "none"}, "notes_on_the_results": {"notes": ["The remaining notes are on the crystal's structure and ground state.", "Its volume ends 7% smaller and its cell's c ends 6% shorter than in the measured structure from which it began. The calculation leaves out thermal and zero-point expansion."]}, "run_times": {"this_property": ["Our DFT code, r²SCAN+rVV10 single point with density of states (49 atoms, 60 k-points, 490-point k-mesh for the density of states): 1.9 min on 16 vCPUs (AMD EPYC)."]}}